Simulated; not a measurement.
{"layers_of": "SiCl", "formula": "SiCl", "series": "Only the coverage changes.", "face": "Mo(110)", "about": "Part of a network of reactions for the thermal atomic layer deposition of Mo on itself. The slab was cut from the crystal at rev-vdW-DF2's lattice (a = 3.149 Å), and is 6.7 Å thick, with its lowest 50% of atoms held. In rev-vdW-DF2's tests of this slab with Cl, CO and an adatom, a finer k-mesh than the energies' moved an energy of adsorption by up to 0.03 eV (1.5%), a wider cell (where the site was the same) by 0.02 eV (0.8%), and more held layers by 0.02 eV (0.9%), where the percentages are of those energies' mean size. ", "method": "Plane-wave PAW DFT in our DFT code. rev-vdW-DF2 made the structures and vibrations, from starts that learned potentials proposed, and r²SCAN+rVV10, optB88-vdW and RPBE are single points on those structures. optB88-vdW is close kin to rev-vdW-DF2, so their agreement shows little. RPBE has no dispersion, so it binds large fragments too weakly, to the slab and to each other. A star marks what is adsorbed. Energies are electronic, with no zero-point energy unless they say so. PET-MAD ran with D3 dispersion. The slab is Mo64, with its lowest 32 atoms held, in a cell of 1.12 nm² by 25 Å, with a dipole correction. Its k-mesh is 2×2 shifted for structures and 3×3 for energies, which are extrapolated from a Gaussian smearing of 0.2 eV. Each energy had a search for lower electronic states. rev-vdW-DF2's also tested for a magnet, and the other methods have spin only where it found one. Each layer is the lowest that was found with every copy whole and touching the slab, and with no atom of the slab over about 1.8 Å from its site. It has to repeat with the cell, so an order that doesn't fit is missed. Copies may not come within bonding distance, of about 1.25 single bonds, except by metal, Si or B atoms, or as bare P. Nothing here tests a layer against breaking up, or against a compound of the film.", "known_errors": ["Against 9 binding energies of H, O and small molecules on Ru, Rh and Ir, derived from measurements, the mean absolute error was 0.33 eV (29% of the mean size) in rev-vdW-DF2, 0.49 (43%) in r²SCAN+rVV10, 0.33 (29%) in optB88-vdW and 0.29 (25%) in RPBE. In rev-vdW-DF2, all of them were too strong. RPBE's error is mostly that of NH₃ and two alkanes, which it binds too weakly or not at all. In rev-vdW-DF2, 7 differences between them of over 0.2 eV (0.61 on average) were 25% off, and 100% had the right sign. So rev-vdW-DF2 missed our pass mark (0.2 eV and 25%, with differences under 50% off and 85% right in sign). Trends between faces are barely tested. No measured case had a halogen, a precursor or a large ligand, or was on Mo or a compound.", "Against the 7 densest layers seen in vacuum on Ru and Rh, the mean absolute error was 0.10 of a layer (17% of the mean size) in rev-vdW-DF2, 0.14 (23%) in r²SCAN+rVV10, 0.10 (17%) in optB88-vdW and 0.08 (14%) in RPBE. Ours end where one more molecule binds by under 30 kT, partly at assumed temperatures, and Cl's and Br's were 56% and 31% too dense in rev-vdW-DF2, though slow sticking may limit the measured ones. Against 2 measured falls of binding with coverage on Ru, the mean absolute error was 0.18 eV (41% of the mean size) in rev-vdW-DF2, 0.15 (34%) in r²SCAN+rVV10, 0.18 (40%) in optB88-vdW and 0.07 (16%) in RPBE. So rev-vdW-DF2 met our pass mark (20% in the layers, and 0.2 eV and 50% in the falls). No measured case was of a large ligand, or on Mo or a compound.", "For 42 random fragments and faces, a search twice as long from another seed differed by 0.010 eV a copy on average over 216 counts (4% of their mean change with coverage), and 0.24 at worst, where no atom of the slab had moved by over 0.8 Å. Where one had, it was 0.037 eV a copy on average over 69 counts (11% of their mean change with coverage), and 0.23 at worst.", "In 54 random cases with no spin in the narrower cells, VASP's r²SCAN+rVV10 gave the changes in a copy's mean energy with coverage within 0.011 eV of this program's on average (2.4% of their mean size), and 0.05 eV at worst."], "search": "At each count the learned potential PET-MAD began 64 to 112 relaxations, of ordered and random arrangements and of changes to the lowest. Another learned potential also ranked the lowest, with short anneals. DFT relaxed up to 4 of each count, and a lower one may exist.", "reaction": "SiH4(g) + HCl(g) → SiCl* + 2.5 H2(g)", "how_to_read": "A further copy's energy is the mean for those added since the row before. Structures have z from the clean slab's highest atom. Only the last listed copy vibrates, with everything else still, and it needn't be a typical one.", "clean_face_in_rev-vdW-DF2": {"sides_Å": [[10.91, 0.0], [-3.64, 10.28]], "repeats_of_its_smallest_cell": 16, "work_function_eV": 4.84, "highest_atoms_Å": "Mo 0.00 0.00 -2.14; Mo -0.91 2.57 -2.14; Mo -1.82 5.14 -2.14; Mo -2.73 7.71 -2.14; Mo 2.73 0.00 -2.14; Mo 1.82 2.57 -2.14; Mo 0.91 5.14 -2.14; Mo 0.00 7.71 -2.14; Mo 5.45 0.00 -2.14; Mo 4.54 2.57 -2.14; Mo 3.64 5.14 -2.14; Mo 2.73 7.71 -2.14; Mo 8.18 0.00 -2.14; Mo 7.27 2.57 -2.14; Mo 6.36 5.14 -2.14; Mo 5.45 7.71 -2.14; Mo 0.91 1.28 0.00; Mo 0.00 3.86 0.00; Mo -0.91 6.43 0.00; Mo -1.82 9.00 0.00; Mo 3.64 1.29 0.00; Mo 2.73 3.86 0.00; Mo 1.82 6.43 0.00; Mo 0.91 9.00 0.00; Mo 6.36 1.29 0.00; Mo 5.45 3.86 0.00; Mo 4.54 6.43 0.00; Mo 3.64 9.00 0.00; Mo 9.09 1.29 0.00; Mo 8.18 3.86 0.00; Mo 7.27 6.43 0.00; Mo 6.36 9.00 0.00"}, "layers": [{"copies": 1, "per_nm²": 0.9, "each_further_copy_eV": {"rev-vdW-DF2": -2.44, "r²SCAN+rVV10": -2.59, "optB88-vdW": -2.38, "RPBE": -2.03, "range": "0.56 eV, 24% of their mean size (0.21 eV without RPBE)", "signs": "agree"}, "in_rev-vdW-DF2": {"copies_by_their_bonds": {"Si to 4 Mo": 1}, "bonds_to_the_slab_Å": {"Si–Mo": "2.45 to 2.79"}, "mean_bader_charge_e": -0.37, "work_function_eV": 5.14, "largest_move_of_a_slab_atom_Å": 0.1, "the_last_copy's_wavenumbers_cm-1": "49 58 152 206 243 561", "structure_Å": "Si 0.00 7.72 1.81; Cl -0.01 7.72 3.88"}}, {"copies": 4, "per_nm²": 3.6, "each_further_copy_eV": {"rev-vdW-DF2": -2.56, "r²SCAN+rVV10": -2.69, "optB88-vdW": -2.5, "RPBE": -2.08, "range": "0.61 eV, 25% of their mean size (0.19 eV without RPBE)", "signs": "agree"}, "mean_of_all_copies_eV": {"rev-vdW-DF2": -2.53, "r²SCAN+rVV10": -2.66, "optB88-vdW": -2.47, "RPBE": -2.07}, "in_rev-vdW-DF2": {"copies_by_their_bonds": {"Si to 4 Mo": 4}, "bonds_to_the_slab_Å": {"Si–Mo": "2.47 to 2.77"}, "to_the_nearest_other_copy_Å": "4.43", "mean_bader_charge_e": -0.32, "work_function_eV": 5.65, "largest_move_of_a_slab_atom_Å": 0.21, "the_last_copy's_wavenumbers_cm-1": "55 55 128 207 235 569", "structure_Å": "Si 3.64 5.14 1.85; Cl 3.65 5.14 3.91; Si 7.27 2.57 1.85; Cl 7.27 2.58 3.91; Si 7.27 10.28 1.85; Cl 7.28 10.28 3.91; Si 0.00 7.71 1.85; Cl -0.01 7.72 3.91"}}, {"copies": 6, "per_nm²": 5.3, "each_further_copy_eV": {"rev-vdW-DF2": -2.43, "r²SCAN+rVV10": -2.58, "optB88-vdW": -2.33, "RPBE": -1.73, "range": "0.85 eV, 37% of their mean size (0.25 eV without RPBE)", "signs": "agree"}, "mean_of_all_copies_eV": {"rev-vdW-DF2": -2.5, "r²SCAN+rVV10": -2.64, "optB88-vdW": -2.42, "RPBE": -1.95}, "in_rev-vdW-DF2": {"copies_by_their_bonds": {"Si to 4 Mo": 6}, "bonds_to_the_slab_Å": {"Si–Mo": "2.44 to 3.06"}, "to_the_nearest_other_copy_Å": "3.23", "mean_bader_charge_e": -0.23, "work_function_eV": 5.47, "largest_move_of_a_slab_atom_Å": 0.17, "the_last_copy's_wavenumbers_cm-1": "41 118 121 216 245 584", "structure_Å": "Si -2.72 7.80 1.88; Cl -2.58 8.01 3.92; Si 4.46 2.54 1.88; Cl 4.31 2.34 3.92; Si 6.52 5.03 1.91; Cl 6.54 5.02 3.96; Si 8.18 -0.09 1.88; Cl 8.04 -0.30 3.92; Si 0.99 5.17 1.88; Cl 1.14 5.37 3.92; Si -1.07 2.68 1.91; Cl -1.08 2.69 3.96"}}, {"copies": 8, "per_nm²": 7.1, "each_further_copy_eV": {"rev-vdW-DF2": -2.43, "r²SCAN+rVV10": -2.57, "optB88-vdW": -2.33, "RPBE": -1.61, "range": "0.96 eV, 43% of their mean size (0.24 eV without RPBE)", "signs": "agree"}, "mean_of_all_copies_eV": {"rev-vdW-DF2": -2.48, "r²SCAN+rVV10": -2.62, "optB88-vdW": -2.4, "RPBE": -1.87}, "in_rev-vdW-DF2": {"copies_by_their_bonds": {"Si to 4 Mo": 8}, "bonds_to_the_slab_Å": {"Si–Mo": "2.45 to 3.10"}, "to_the_nearest_other_copy_Å": "3.20", "mean_bader_charge_e": -0.2, "work_function_eV": 5.35, "largest_move_of_a_slab_atom_Å": 0.09, "the_last_copy's_wavenumbers_cm-1": "56 117 130 222 242 575", "structure_Å": "Si 2.06 2.40 1.92; Cl 2.39 2.17 3.93; Si 5.69 7.54 1.92; Cl 6.02 7.31 3.93; Si 3.40 5.31 1.92; Cl 3.07 5.54 3.94; Si 10.67 0.17 1.92; Cl 10.35 0.39 3.94; Si 9.32 4.98 1.92; Cl 9.65 4.75 3.94; Si 2.06 10.12 1.92; Cl 2.38 9.89 3.94; Si -0.23 7.88 1.92; Cl -0.57 8.12 3.93; Si 7.04 2.74 1.92; Cl 6.70 2.97 3.93"}}, {"copies": 10, "per_nm²": 8.9, "each_further_copy_eV": {"rev-vdW-DF2": -1.44, "r²SCAN+rVV10": -1.56, "optB88-vdW": -1.25, "RPBE": -0.38, "range": "1.18 eV, 102% of their mean size (0.31 eV without RPBE)", "signs": "agree"}, "mean_of_all_copies_eV": {"rev-vdW-DF2": -2.27, "r²SCAN+rVV10": -2.41, "optB88-vdW": -2.17, "RPBE": -1.57}, "in_rev-vdW-DF2": {"copies_by_their_bonds": {"Si to 4 Mo": 8, "Si to 3 Mo": 2}, "bonds_to_the_slab_Å": {"Si–Mo": "2.42 to 3.06"}, "to_the_nearest_other_copy_Å": "2.91 to 3.29", "contacts_of_bonding_length_between_copies": {"Si–Si": 2}, "mean_bader_charge_e": -0.15, "work_function_eV": 5.19, "largest_move_of_a_slab_atom_Å": 0.17, "the_last_copy_is_bonded": "Si to 4 Mo", "the_last_copy's_wavenumbers_cm-1": "102 121 144 218 254 574", "structure_Å": "Si -1.06 10.39 1.88; Cl -0.71 10.14 3.89; Si 7.44 2.54 2.00; Cl 7.35 2.49 4.05; Si 4.45 2.54 1.94; Cl 4.13 2.75 3.95; Si -2.73 7.82 1.94; Cl -3.03 8.05 3.95; Si 5.78 5.55 1.98; Cl 5.48 5.76 4.00; Si -0.22 2.09 2.02; Cl -0.03 1.95 4.06; Si 4.66 10.04 1.95; Cl 4.96 9.72 3.94; Si 2.59 7.81 1.88; Cl 2.16 8.12 3.86; Si -1.74 4.99 1.99; Cl -1.71 5.09 4.05; Si 1.17 5.11 1.95; Cl 1.58 4.94 3.94"}}, {"copies": 12, "per_nm²": 10.7, "each_further_copy_eV": {"rev-vdW-DF2": -1.4, "r²SCAN+rVV10": -1.49, "optB88-vdW": -1.18, "RPBE": -0.16, "range": "1.33 eV, 126% of their mean size (0.31 eV without RPBE)", "signs": "agree"}, "mean_of_all_copies_eV": {"rev-vdW-DF2": -2.13, "r²SCAN+rVV10": -2.25, "optB88-vdW": -2.01, "RPBE": -1.34}, "in_rev-vdW-DF2": {"copies_by_their_bonds": {"Si to 3 Mo": 8, "Si to 4 Mo": 4}, "bonds_to_the_slab_Å": {"Si–Mo": "2.44 to 2.87"}, "to_the_nearest_other_copy_Å": "3.05 to 3.15", "mean_bader_charge_e": -0.11, "work_function_eV": 5.02, "largest_move_of_a_slab_atom_Å": 0.13, "the_last_copy_is_bonded": "Si to 4 Mo", "the_last_copy's_wavenumbers_cm-1": "111 159 183 210 257 583", "structure_Å": "Si 2.39 2.17 1.99; Cl 2.35 2.20 4.03; Si 6.03 7.31 1.99; Cl 5.98 7.34 4.03; Si 10.00 2.57 1.94; Cl 10.00 2.57 3.98; Si 2.73 7.71 1.94; Cl 2.73 7.71 3.98; Si 1.24 10.69 1.99; Cl 1.29 10.66 4.03; Si 6.70 2.98 1.99; Cl 6.75 2.94 4.03; Si -0.57 8.12 1.99; Cl -0.53 8.09 4.03; Si -3.06 9.88 1.99; Cl -3.11 9.91 4.03; Si 8.52 5.55 1.99; Cl 8.56 5.52 4.03; Si 4.21 4.74 1.99; Cl 4.16 4.77 4.03; Si 4.55 10.28 1.94; Cl 4.55 10.28 3.98; Si 0.91 5.14 1.94; Cl 0.91 5.14 3.98"}}, {"copies": 13, "per_nm²": 11.6, "each_further_copy_eV": {"rev-vdW-DF2": 3.12, "r²SCAN+rVV10": 3.41, "optB88-vdW": 3.53, "RPBE": 4.37, "range": "1.25 eV, 35% of their mean size (0.41 eV without RPBE)", "signs": "agree"}, "mean_of_all_copies_eV": {"rev-vdW-DF2": -1.72, "r²SCAN+rVV10": -1.82, "optB88-vdW": -1.58, "RPBE": -0.9}, "in_rev-vdW-DF2": {"copies_by_their_bonds": {"Si to 3 Mo": 8, "Si to 4 Mo": 4, "Cl to 1 Mo; Si to 4 Mo": 1}, "bonds_to_the_slab_Å": {"Cl–Mo": "2.62", "Si–Mo": "2.44 to 3.11"}, "to_the_nearest_other_copy_Å": "2.39 to 3.01", "contacts_of_bonding_length_between_copies": {"Si–Si": 9, "Cl–Si": 2}, "mean_bader_charge_e": -0.13, "work_function_eV": 4.95, "largest_move_of_a_slab_atom_Å": 0.21, "the_last_copy_is_bonded": "Si to 4 Mo", "the_last_copy's_wavenumbers_cm-1": "143 176 200 217 253 578", "structure_Å": "Si 6.69 3.01 1.97; Cl 6.80 3.11 4.02; Si 2.51 2.15 2.01; Cl 2.44 2.21 4.05; Si 5.15 7.86 2.06; Cl 5.45 7.85 4.14; Si 2.48 7.77 1.94; Cl 2.49 7.84 3.99; Si 4.82 0.51 2.01; Cl 4.90 0.47 4.05; Si -1.58 4.90 2.06; Cl -1.69 5.18 4.14; Si -0.41 8.11 2.09; Cl -0.54 8.12 4.15; Si 8.01 0.29 1.96; Cl 7.99 0.29 3.99; Si -0.77 2.35 1.94; Cl -0.71 2.39 3.99; Si -3.12 10.03 2.08; Cl -3.07 9.91 4.15; Si 4.24 4.74 1.97; Cl 4.30 4.88 4.02; Si 8.17 7.70 1.76; Cl 7.00 6.04 2.61; Si 1.23 5.08 1.95; Cl 1.25 5.06 3.99"}}, {"copies": 14, "per_nm²": 12.5, "each_further_copy_eV": {"rev-vdW-DF2": 0.92, "r²SCAN+rVV10": 1.02, "optB88-vdW": 0.98, "RPBE": 1.91, "range": "0.99 eV, 82% of their mean size (0.10 eV without RPBE)", "signs": "agree"}, "mean_of_all_copies_eV": {"rev-vdW-DF2": -1.53, "r²SCAN+rVV10": -1.61, "optB88-vdW": -1.4, "RPBE": -0.7}, "in_rev-vdW-DF2": {"copies_by_their_bonds": {"Si to 3 Mo": 6, "Si to 4 Mo": 4, "Si to 2 Mo": 2, "no bond to the slab": 1, "Cl to 1 Mo; Si to 4 Mo": 1}, "bonds_to_the_slab_Å": {"Cl–Mo": "2.76", "Si–Mo": "2.36 to 3.18"}, "to_the_nearest_other_copy_Å": "2.20 to 2.88", "contacts_of_bonding_length_between_copies": {"Si–Si": 18, "Cl–Si": 1}, "mean_bader_charge_e": -0.12, "work_function_eV": 5.07, "largest_move_of_a_slab_atom_Å": 0.29, "the_last_copy_is_bonded": "Si to 2 Mo", "the_last_copy's_wavenumbers_cm-1": "149 178 232 282 333 444", "structure_Å": "Si -3.10 9.41 2.25; Cl -2.84 8.37 4.03; Si 0.05 7.29 1.96; Cl 0.06 6.94 3.96; Si 5.63 0.37 1.95; Cl 5.98 0.88 3.92; Si 0.79 1.22 3.32; Cl 0.57 1.10 5.39; Si 2.62 7.98 2.03; Cl 2.74 8.24 4.07; Si 0.94 3.78 2.38; Cl 0.43 4.07 4.39; Si 8.60 5.42 1.87; Cl 8.41 5.40 3.91; Si 5.08 9.96 1.96; Cl 5.27 9.90 4.02; Si 7.28 2.72 1.91; Cl 5.73 3.85 2.84; Si 10.07 2.20 1.98; Cl 8.48 2.53 3.75; Si 3.42 5.45 1.96; Cl 3.13 5.34 3.97; Si 5.93 6.96 1.98; Cl 5.65 6.81 4.00; Si -0.68 10.03 2.13; Cl -0.27 9.84 4.16; Si 2.81 2.27 2.49; Cl 3.48 2.53 4.48"}}, {"copies": 16, "per_nm²": 14.3, "mean_of_all_copies_eV": {"rev-vdW-DF2": -0.82, "r²SCAN+rVV10": -0.79, "optB88-vdW": -0.67, "RPBE": 0.05}, "in_rev-vdW-DF2": {"copies_by_their_bonds": {"Si to 4 Mo": 8, "Si to 2 Mo": 4, "Si to 3 Mo": 4}, "bonds_to_the_slab_Å": {"Si–Mo": "2.43 to 2.93"}, "to_the_nearest_other_copy_Å": "2.40 to 2.44", "contacts_of_bonding_length_between_copies": {"Si–Si": 16, "Cl–Si": 8}, "mean_bader_charge_e": -0.1, "work_function_eV": 5.35, "largest_move_of_a_slab_atom_Å": 0.93, "the_last_copy_is_bonded": "Si to 4 Mo", "the_last_copy's_wavenumbers_cm-1": "194 225 248 252 286 505", "structure_Å": "Si 2.06 2.58 3.06; Cl 1.88 2.13 5.27; Si 5.69 7.72 3.06; Cl 5.52 7.28 5.27; Si -0.83 2.49 1.92; Cl -0.84 1.94 4.01; Si 2.80 7.63 1.92; Cl 2.79 7.08 4.01; Si 5.73 -0.32 1.97; Cl 5.39 -0.44 4.05; Si 7.55 2.26 1.97; Cl 7.21 2.14 4.04; Si 0.28 7.40 1.97; Cl -0.06 7.28 4.05; Si -3.40 10.29 3.06; Cl -3.57 9.85 5.27; Si 9.37 4.82 1.97; Cl 9.03 4.70 4.04; Si 3.88 5.15 3.06; Cl 3.70 4.71 5.27; Si 8.26 -0.08 1.92; Cl 8.24 -0.63 4.01; Si 0.99 5.06 1.92; Cl 0.98 4.51 4.01; Si -2.52 7.56 1.74; Cl -2.97 7.31 3.80; Si 6.57 4.99 1.74; Cl 6.12 4.74 3.80; Si 2.93 -0.16 1.74; Cl 2.48 -0.40 3.80; Si 4.75 2.41 1.74; Cl 4.30 2.17 3.80"}}], "denser_layers": "The search stopped once further copies bound over 3.5 eV more weakly than a lone one on PET-MAD. Beyond 14 in the cell further copies bind over 3.5 eV more weakly than a lone one in rev-vdW-DF2, so those rows are forced packings. A real layer may saturate well before that, or take up more by rebuilding the face further.", "unevenness": "In rev-vdW-DF2 these counts lie above patches of a thinner and a denser layer: 13 (1.10 eV a cell). Either the copies gather into islands, or the denser layer rebuilds the face, or the cell or the search missed a lower arrangement.", "lower_structures": ["In rev-vdW-DF2, with 1 in the cell, a start in which a copy broke up ended 0.68 eV a cell lower, so that layer is at best metastable.", "In rev-vdW-DF2, with 14 in the cell, a start in which a copy broke up ended 0.28 eV a cell lower, so that layer is at best metastable.", "In rev-vdW-DF2, with 16 in the cell, a start in which a copy broke up ended 13.94 eV a cell lower, so that layer is at best metastable."], "whether_the_methods_agree_on_further_copies": {"margin_eV": 0.05, "on_each_member's_sign": {"agree": 8, "disagree": 0}, "on_each_pair's_order": {"agree": 23, "disagree": 0, "too_close_to_tell": 5}}, "doubts": ["Some of these results are doubtful; see the notes after them."], "notes_on_the_results": {"doubts": ["The layer of 15 has no energy. In DFT a copy broke up.", "With 16 in the cell, atoms of the slab move by up to 0.9 Å, which the listed structures don't show. So those energies include a lifting of atoms or a rebuilding of the face, which wasn't searched for itself. They can lie several eV a cell above the lowest, so no further copy's energy is listed between such a row and the next."]}, "run_times": ["a search for a fragment's layers with the learned potential PET-MAD (96 atoms): 3,841 s on 16 vCPUs (AMD EPYC).", "anneals by molecular dynamics, and relaxations with a learned potential, and not DFT, 10 runs (66 to 96 atoms): 96 to 177 s each on one shared H100.", "relaxations with a learned potential, and not DFT, 10 runs (66 to 96 atoms): 1 to 3 s each on one shared H100.", "rev-vdW-DF2 relaxation of a slab in our DFT code, 41 runs (64 to 96 atoms): 29 to 475 s each on 16 vCPUs (AMD EPYC).", "rev-vdW-DF2 single point on a slab in our DFT code, with a search for lower electronic states, 11 runs (64 to 96 atoms): 20 to 341 s each on 16 vCPUs (AMD EPYC).", "r²SCAN+rVV10 single point on a slab in our DFT code, with a search for lower electronic states, 10 runs (64 to 96 atoms): 113 to 176 s each on 16 vCPUs (AMD EPYC).", "optB88-vdW single point on a slab in our DFT code, with a search for lower electronic states, 10 runs (64 to 96 atoms): 37 to 79 s each on 16 vCPUs (AMD EPYC).", "RPBE single point on a slab in our DFT code, with a search for lower electronic states, 10 runs (64 to 96 atoms): 35 to 55 s each on 16 vCPUs (AMD EPYC).", "rev-vdW-DF2 force constants of an adsorbate by finite differences in our DFT code, 9 runs (66 to 96 atoms): 134 to 192 s each on 16 vCPUs (AMD EPYC)."]}